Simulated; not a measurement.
{"formula": "Zr4CuSb7", "space_group": "P4bm", "property": "Bader charges", "method": {"name": "r²SCAN, with Bader's analysis of the density", "program": "our DFT code", "known_error": "In our tests on over 100 crystals, our DFT code's and VASP's mean charges of an element differed by 0.01 e in the median, and by about 0.3 e at most, in perchlorates, where our DFT code's match a calculation with all the electrons."}, "notes": ["Sites are numbered by element in the order of the structure's list, and are given only where an element's atoms differ by 0.05 e or more.", "A Bader charge is not an oxidation state: in a salt it's usually smaller, and in an alloy it also counts how the atoms share the space.", "Our own script averages the atoms' charges, and gives any maximum of the density on a bond between two like atoms of a non-metal or metalloid to those atoms.", "Electrons between the atoms, as in an electride, count as an atom's unless the density has a maximum there.", "The values leave out spin–orbit coupling."], "structure": {"cell": {"a": 11.226, "c": 8.772}, "sites": [["Zr", "2a", 0, 0, 0], ["Zr", "2b", 0.5, 0, 0.0179], ["Zr", "4c", 0.2458, 0.7458, 0.008], ["Zr", "8d", 0.0046, 0.7507, 0.4804], ["Cu", "4c", 0.3743, 0.8743, 0.7408], ["Sb", "2a", 0, 0, 0.3541], ["Sb", "2b", 0.5, 0, 0.3676], ["Sb", "4c", 0.1075, 0.6075, 0.7427], ["Sb", "4c", 0.2529, 0.7529, 0.3592], ["Sb", "8d", 0.0032, 0.249, 0.1273], ["Sb", "8d", 0.1249, 0.1429, 0.7434]], "relaxed_in": "r²SCAN", "starting_structure": "a calculated one from the Materials Project"}, "values": {"mean_charges_e": {"Zr": 1.46, "Cu": -0.32, "Sb": -0.79}, "charges_of_unlike_sites_e": {"Sb1": -0.92, "Sb2": -0.96, "Sb3": -0.58, "Sb4": -0.94, "Sb5": -0.94, "Sb6": -0.59}, "mean_basin_volumes_Å3": {"Zr": 15.6, "Cu": 15.9, "Sb": 28.3}}, "ground_state": {"method": "r²SCAN", "program": "our DFT code", "energy_above_hull_meV_per_atom": 0, "magnetic_order": "none"}, "run_times": {"this_property": ["Our DFT code, r²SCAN single point with Bader charges (48 atoms, 96 k-points): 3.0 min on 16 vCPUs (AMD EPYC)."]}}